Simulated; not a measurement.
{"title": "Selective deposition: H₂ [hydrogen] on what Ru(tmm)(CO)₃ [tricarbonyl(trimethylenemethane)ruthenium] leaves on Si(100)-(2×1), with one H on each dimer atom", "notation": "A star marks what is bound to the surface. ·H marks a molecule or ligand that has taken up a hydrogen. tmm is trimethylenemethane and CO is carbonyl. ·H₂ marks one that has taken up two. Where an atom is called the face's, it may be the fragment's.", "series": [{"series": "Selective deposition: H₂ [hydrogen] on what Ru(tmm)(CO)₃ [tricarbonyl(trimethylenemethane)ruthenium] leaves on each surface", "what_changes": "the surface"}, {"series": "Selective deposition: H₂ [hydrogen] on what each precursor leaves on Si(100)-(2×1), with one H on each dimer atom", "what_changes": "the precursor"}, {"series": "Selective deposition: each co-reactant on what Ru(tmm)(CO)₃ [tricarbonyl(trimethylenemethane)ruthenium] leaves on Si(100)-(2×1), with one H on each dimer atom", "what_changes": "the co-reactant"}], "method": {"slab": "The slab was cut from the bulk crystal, with 7 atomic layers and an H-capped back. The lowest 2 layers and their H are held. It carries the product of the fastest first reaction that was found, Si–H* + Ru(tmm)(CO)₃ → Si–Ru(CO)₃(tmm·H)*. For this record DFT relaxed all but the 32 held atoms of the slab's 97 (RuSi₅₆C₇H₃₀O₃), in a periodic cell of 10.87 by 10.87 Å at 90° (1.18 nm²) that is 30 Å high.", "dft": "Plane-wave PAW DFT, with a cutoff of 540 eV (around which the plane waves fade out), a 2×2 mesh of k-points shifted from Γ by 0.5 and 0.5 of a step, Gaussian smearing of 0.01 eV and a dipole correction. Each gas is one molecule in a box, at the same cutoff. Structures were converged on r²SCAN+rVV10's own forces, to 0.03 eV/Å unless a doubt says otherwise, by our optimiser, in which a learned potential only chooses the next point. Each energy is then a single point with a search for lower electronic states, magnetic ones included. The values in HSE06-D3(BJ), optB88-vdW, rev-vdW-DF2 and ωB97M-V are such single points on r²SCAN+rVV10's structures, and not those methods' own minima or saddles. ωB97M-V was run only where r²SCAN+rVV10 gives the slab a gap of over 1.2 eV in all the states concerned.", "search_for_poses": "The bound state is the lowest unreacted one that the searches for reactions met, so only places near the reacting sites were tried.", "search_for_reactions": "The sorts of reaction were chosen by rule, from the molecule's groups and the face's sites. Each was searched with the potential PET-MAD (PET-MAD-S 1.6, learned from r²SCAN without spin), with D3(BJ) added, from many docked starts at a few sites of each kind, by climbing from half-made bonds and by driving them. A second search with a learned potential proposed further paths. DFT followed the likeliest paths of the likeliest sorts, going by their tops and by how firmly their products are held. A product is its own path's, where one was joined, and a lower one may lie at another site. A saddle has a negative curvature in DFT, and was followed down on both sides. No barrier was searched for between the gas, the bound state and a path's own start. A lower path, or another reaction altogether, may exist.", "warnings": "The optimiser's points go through the program's interface for dynamics, which can warn of a trajectory's energy whenever the search jumps to an unrelated structure. A real change of electronic state at a given structure shows against its single point, and is then listed as a doubt.", "states": "All of these are r²SCAN+rVV10's, unless a key names another method. An atom's number is its place in the cell, and a bonded neighbour is any atom within about 1.3 times the sum of the covalent radii, which at a saddle can be a mere contact. Energies count from the surface before the step, with any arriving gas far away. An imaginary wavenumber is from DFT's curvature along a direction that the optimiser's model gave, so its size is a lower limit. Bader's charges are left out where their basins were doubtful, and on a slab with covalent bonds between like atoms, where their signs can mislead. Löwdin's are on another scale, and are too positive by the electrons that their orbitals miss, as their mean shows. A slab's gap and edges are those of the whole thin slab at its k-points, surface states and underside included, so they aren't the material's own. Those points omit Γ, so they can overstate even the slab's gap, and serve only to compare states. Where a molecule has no bound empty level, its LUMO is a state of its box. The dipole is the whole cell's, and is positive where its positive end is on top. Lists of vibrations hold the other atoms still, and so can give a smaller imaginary one. Positions are those of the molecule and the atoms that hold it, with the vacuum along +z."}, "known_errors": ["This method's transition states missed our check against measurements: r²SCAN+rVV10 put 18 of 19, mostly of small molecules on silicon and metals, lower against the gas than experiments do, and was off by 0.38 eV on average (76% of their mean size, or 3.7 decades in a rate at 250 °C), and rev-vdW-DF2 by 0.30 eV (59%). A second check judged r²SCAN+rVV10's mean errors by pass marks that we fixed beforehand. Its measurements are mostly of small molecules, and its desorptions mostly of weakly bound ones, near 200 K. The 55 free-energy barriers to desorption from metals were 22% off, mostly too high, which passes, but is no better than guessing one value for all (rev-vdW-DF2 was 30% off, mostly too low, and misses). Without Au and Ag r²SCAN+rVV10's error is 32%, which would miss. The 31 on bare oxides and graphite were 18% off, which passes (rev-vdW-DF2 was 29% off, and misses). The 20 prefactors of desorption were 1.5 decades off, mostly too high, which only just passes, but is no better than guessing one value for all. The 16 free-energy barriers to a first reaction on metals were 26% off, mostly too low, which misses (rev-vdW-DF2 was 26% off, mostly too low, and misses). The 14 free-energy barriers to a layer's decomposition on metals were 51% off, mostly too high, which misses, and is no better than guessing one value for all (rev-vdW-DF2 was 50% off, and misses). The worst was four times too high, in a perfect layer that left its fragments no free site, and 3 more layers gave no value. The 10 chances that a precursor reacts at a collision were 4.2 decades off, too high in 8, which misses, and is no better than guessing one value for all (rev-vdW-DF2 was 4.0 decades off, too high in 8, and misses). About half of those references are our estimates from the dose that saturates a face, whereas the calculation is for its best site. The 12 chances that H₂ or CH₄ reacts at a collision with a metal were 1.6 decades off, too high in 12, which passes (rev-vdW-DF2 was 1.0 decades off, too high in 10, and passes). The 43 full layers' densities were 27% off, which misses. On metals the outcome was right for 42 of 43 molecules that react on heating, and 18 of 27 that leave whole, which misses. Another 5 of its slowest cases hadn't ended. No rate was checked for a precursor of Mo, Ru or Hf, on a native oxide, or for any precursor on a layer.", "In r²SCAN+rVV10, 39 bound states moved by 0.02 eV on average (1% of the binding), and by 0.2 eV at most. The tops of 34 fastest reactions moved by 0.11 eV (11% of the barrier): four were lower by 0.1 to 0.5 eV, and three were higher, the worst by 0.8 and 1.2 eV. Once a slower reaction's top fell by 0.5 eV, which made it the fastest. Both searches share their potentials and their rules for sites, so they can miss the same path.", "Outside the rates, energies are electronic ones, extrapolated to no smearing, with no zero-point, thermal or entropy terms and no spin–orbit coupling. They hold for this slab and coverage, and the slab's size wasn't varied for this case.", "The face is one ideal slab, without steps, defects or impurities other than any that its description names, and it carries one such molecule in each cell.", "These are calculated steps on ideal slabs, and no forecast of whether or where a film grows, even where the methods agree. A rule that we built on such steps called 22 of 50 published cases of selective deposition rightly (44%), where always saying “no selectivity” gets 25.", "Our H-terminated Si(100) is taken to keep all its H, but a dimer's loss of H₂ costs only 2.2 eV on average in r²SCAN+rVV10. So a hot face has some bare dimers, whose reactions are left out, and can outweigh those that are given."], "binding": {"value": {"quantity": "adsorption energy, which is negative where it binds. With its sign turned it's the barrier to desorption, if none lies in the way of adsorption", "eV": {"r²SCAN+rVV10": -0.04, "HSE06-D3(BJ)": -0.05, "optB88-vdW": -0.05, "rev-vdW-DF2": -0.04}, "agreement": "The slab's 4 methods with dispersion agree on the sign, and span 0.01 eV, about a value near zero."}, "held_by": "no bond or hydrogen bond, going by distances", "shortest_distances_Å": {"its H to the face's C": 3.09}, "states": {"the surface alone": {"bonded_neighbours_Å": {"C92": "O93 1.14, Ru81 1.93", "C96": "O97 1.15, Ru81 1.89"}, "loewdin_charges_e": {"C92": 0.21, "C96": 0.23, "mean of all atoms": 0.04}, "gap_eV": {"r²SCAN+rVV10": 1.67, "HSE06-D3(BJ)": 2.11}, "band_edges_from_the_vacuum_eV": {"r²SCAN+rVV10": {"highest_filled": -4.54, "lowest_empty": -2.87}, "HSE06-D3(BJ)": {"highest_filled": -4.78, "lowest_empty": -2.67}}, "dipole_e_Å": 0.49}, "the free molecule": {"bonded_neighbours_Å": {"H98": "H99 0.74", "H99": "H98 0.74"}, "loewdin_charges_e": {"H98": 0.04, "H99": 0.04, "mean of all atoms": 0.04}, "homo_lumo_gap_eV": {"r²SCAN+rVV10": 10.91, "HSE06-D3(BJ)": 11.49}}, "the bound molecule": {"bonded_neighbours_Å": {"C92": "O93 1.14, Ru81 1.93", "C96": "O97 1.15, Ru81 1.89", "H98": "H99 0.74", "H99": "H98 0.74"}, "loewdin_charges_e": {"C92": 0.2, "C96": 0.23, "H98": 0.05, "H99": 0.02, "mean of all atoms": 0.04}, "gap_eV": {"r²SCAN+rVV10": 1.67, "HSE06-D3(BJ)": 2.11}, "dipole_e_Å": 0.49}}, "vibrations": {"method": "r²SCAN+rVV10, harmonic, with imaginary wavenumbers written as negative", "moving_atoms": "H2", "zero_point_energy_less_the_reactants_eV": 0.03, "wavenumbers_per_cm": [4404, 183, 128, 125, 89, -24]}, "positions_Å": "Ru81 2.78 0.03 17.47; C92 2.67 1.94 17.72; O93 2.55 3.06 17.87; C96 0.98 -0.10 18.04; O97 -0.11 -0.18 18.40; H98 1.75 1.99 21.10; H99 1.67 1.41 20.63"}, "reactions": [{"sort": "displacement of the fragment's CO", "equation": "Ru(CO)₃(tmm·H)* + H₂ → Ru(CO)₂(tmm·H)(H₂)* + CO", "outcome": "DFT's search first gave no path. All the structures that it had calculated, on any proposed path, were then linked to their near neighbours. The top that is given is the highest structure on the lowest such chain from the whole molecule to a product of this sort, perhaps at another site. That product is the one given on the surface. Any doubts or notes on a saddle or a path are the first search's. The by-product was then taken away and the rest relaxed by DFT, with no saddle for its leaving searched for.", "values": [{"quantity": "barrier, from the bound molecule to the approximate top", "eV": {"r²SCAN+rVV10": 1.5, "HSE06-D3(BJ)": 1.43, "optB88-vdW": 1.42, "rev-vdW-DF2": 1.45}, "agreement": "The slab's 4 methods with dispersion span 0.08 eV, or 5% of r²SCAN+rVV10's value."}, {"quantity": "energy of the approximate top, from the reactants apart", "eV": {"r²SCAN+rVV10": 1.47, "HSE06-D3(BJ)": 1.38, "optB88-vdW": 1.37, "rev-vdW-DF2": 1.42, "ωB97M-V": 1.32}, "agreement": "The slab's 5 methods with dispersion agree on the sign, and span 0.15 eV, or 10% of r²SCAN+rVV10's value."}, {"quantity": "reaction energy with all the products on the surface, from the reactants apart", "eV": {"r²SCAN+rVV10": 0.96, "HSE06-D3(BJ)": 0.84, "optB88-vdW": 0.99, "rev-vdW-DF2": 1.0, "ωB97M-V": 0.72}, "agreement": "The slab's 5 methods with dispersion agree on the sign, and span 0.28 eV, or 29% of r²SCAN+rVV10's value."}, {"quantity": "reaction energy with the by-product in the gas, from the reactants apart", "eV": {"r²SCAN+rVV10": 1.07, "HSE06-D3(BJ)": 0.95, "optB88-vdW": 1.12, "rev-vdW-DF2": 1.08, "ωB97M-V": 0.82}, "agreement": "The slab's 5 methods with dispersion agree on the sign, and span 0.30 eV, or 28% of r²SCAN+rVV10's value."}, {"quantity": "desorption energy of the by-product, which includes the surface's relaxation afterwards, with no barrier searched for", "eV": {"r²SCAN+rVV10": 0.1, "HSE06-D3(BJ)": 0.1, "optB88-vdW": 0.12, "rev-vdW-DF2": 0.09, "ωB97M-V": 0.1}, "agreement": "The slab's 5 methods with dispersion agree on the sign, and span 0.03 eV, or 30% of r²SCAN+rVV10's value."}], "states": [{"state": "the approximate top", "lengths_Å": {"Ru81–H99": 3.71, "Ru81–C92": 4.41, "Ru81–H98": 3.32, "H98–H99": 0.74}, "bonded_neighbours_Å": {"Ru81": "C94 1.80, C96 1.90, C85 2.20, C82 2.25, C83 2.26, Si51 2.41", "C92": "O93 1.13", "H98": "H99 0.74", "H99": "H98 0.74"}, "loewdin_charges_e": {"Ru81": 0.59, "C92": 0.27, "H98": 0.02, "H99": 0.03, "mean of all atoms": 0.04}, "gap_eV": {"r²SCAN+rVV10": 1.49, "HSE06-D3(BJ)": 2.05}, "dipole_e_Å": 0.31}, {"state": "the products together on the surface", "bonded_neighbours_Å": {"Ru81": "H99 1.82, H98 1.85, C94 1.85, C96 1.89, C85 2.25, C83 2.27, C82 2.31, Si51 2.46", "C92": "O93 1.13", "H98": "H99 0.82, Ru81 1.85", "H99": "H98 0.82, Ru81 1.82"}, "loewdin_charges_e": {"Ru81": 0.58, "C92": 0.25, "H98": 0.05, "H99": 0.06, "mean of all atoms": 0.04}, "gap_eV": {"r²SCAN+rVV10": 1.68, "HSE06-D3(BJ)": 2.11}, "dipole_e_Å": 0.39}, {"state": "the product without its by-product", "bonded_neighbours_Å": {"Ru81": "H99 1.82, H98 1.84, C94 1.86, C96 1.89, C85 2.26, C83 2.27, C82 2.31, Si51 2.46", "H98": "H99 0.82, Ru81 1.84", "H99": "H98 0.82, Ru81 1.82"}, "loewdin_charges_e": {"Ru81": 0.58, "H98": 0.05, "H99": 0.06, "mean of all atoms": 0.04}, "gap_eV": {"r²SCAN+rVV10": 1.68, "HSE06-D3(BJ)": 2.11}, "dipole_e_Å": 0.4}], "vibrations_at_its_top": {"method": "r²SCAN+rVV10, harmonic, with imaginary wavenumbers written as negative", "moving_atoms": "CH2O", "zero_point_energy_less_the_reactants_eV": -0.03, "wavenumbers_per_cm": [4369, 2190, 290, 277, 249, 146, 58, 52, 25, 23, -75]}, "positions_Å": {"the approximate top": "Si51 2.22 0.54 15.07; Ru81 2.85 -0.11 17.30; C82 4.06 -1.51 18.58; C83 4.89 -0.44 18.22; C85 5.01 -0.15 16.84; C92 0.97 -2.70 20.34; O93 1.02 -1.91 21.14; C94 2.71 1.67 17.57; C96 1.06 -0.36 17.87; H98 1.78 -3.24 17.48; H99 2.11 -3.73 17.02", "the product without its by-product": "Ru81 2.86 -0.11 17.38; H98 2.94 -1.93 17.10; H99 2.92 -1.60 16.34"}}, {"sort": "transfer of its hydrogen to the fragment's tmm·H", "equation": "Ru(CO)₃(tmm·H)* + H₂ → RuH(CO)₃* + tmm·H₂", "reacting_bonds": {"where_the_path's_search_began": "with its hydrogen going to a CH₂ bonded to one C and one Ru", "bonds_to_form": ["H99–C82", "Ru81–H98"], "bonds_to_break": ["H98–H99"], "bonds_free_to_break_or_stay": ["Ru81–C82"]}, "outcome": "Two saddles were found on the path. The product has a lower form, which DFT relaxed from another start, and the way to it wasn't calculated.", "values": [{"quantity": "barrier, from the bound molecule to the highest saddle", "eV": {"HSE06-D3(BJ)": 1.27, "optB88-vdW": 1.27}}, {"quantity": "energy of the highest saddle, from the reactants apart"}, {"quantity": "reaction energy with all the products on the surface, from the reactants apart", "eV": {"r²SCAN+rVV10": -0.48, "HSE06-D3(BJ)": -0.56, "optB88-vdW": -0.38, "rev-vdW-DF2": -0.38}, "agreement": "The slab's 4 methods with dispersion agree on the sign, and span 0.18 eV, or 38% of r²SCAN+rVV10's value."}, {"quantity": "reaction energy with the by-product in the gas, from the reactants apart", "eV": {"r²SCAN+rVV10": 0.73, "HSE06-D3(BJ)": 0.6, "optB88-vdW": 0.73}}, {"quantity": "the same, with the product in its settled form", "eV": {"r²SCAN+rVV10": 0.52, "HSE06-D3(BJ)": 0.4, "optB88-vdW": 0.63, "rev-vdW-DF2": 0.5}, "agreement": "The slab's 4 methods with dispersion agree on the sign, and span 0.23 eV, or 44% of r²SCAN+rVV10's value."}, {"quantity": "desorption energy of the by-product, which includes the surface's relaxation afterwards, with no barrier searched for", "eV": {"r²SCAN+rVV10": 1.21, "HSE06-D3(BJ)": 1.16, "optB88-vdW": 1.11, "rev-vdW-DF2": 1.08}, "agreement": "The slab's 4 methods with dispersion agree on the sign, and span 0.13 eV, or 11% of r²SCAN+rVV10's value."}], "states": [{"state": "saddle 2", "is": "a saddle", "lengths_Å": {"H99–C82": 1.51, "Ru81–H98": 1.81, "H98–H99": 0.97, "Ru81–C82": 3.51}, "angles_deg": {"H98–H99–C82": 169, "Ru81–C82–H99": 33, "H99–H98–Ru81": 115, "C82–Ru81–H98": 42}, "imaginary_wavenumber_per_cm": 1105, "bonded_neighbours_Å": {"Ru81": "H98 1.81, C96 1.88, C94 1.93, C92 1.93, C85 2.29, Si51 2.47", "C82": "H87 1.08, H86 1.09, C83 1.38", "H98": "H99 0.97, Ru81 1.81", "H99": "H98 0.97"}, "loewdin_charges_e": {"Ru81": 0.56, "C82": -0.41, "H98": -0.14, "H99": 0.18, "mean of all atoms": 0.04}, "gap_eV": {"r²SCAN+rVV10": 1.53, "HSE06-D3(BJ)": 2.07}, "dipole_e_Å": 0.41, "other_bonds_since_the_reactants": "Ru81–C83 parted"}, {"state": "the path's end", "is": "a minimum", "energy_eV": -0.48, "lengths_Å": {"H99–C82": 1.09, "Ru81–H98": 1.63, "H98–H99": 2.52, "Ru81–C82": 3.28}, "bonded_neighbours_Å": {"Ru81": "H98 1.63, C96 1.89, C94 1.93, C92 1.93, C85 2.30, C83 2.42, Si51 2.56", "C82": "H86 1.09, H99 1.09, H87 1.10, C83 1.50", "H98": "Ru81 1.63", "H99": "C82 1.09"}, "loewdin_charges_e": {"Ru81": 0.59, "C82": -0.45, "H98": -0.15, "H99": 0.21, "mean of all atoms": 0.04}, "gap_eV": {"r²SCAN+rVV10": 1.68, "HSE06-D3(BJ)": 2.11}, "dipole_e_Å": 0.41}, {"state": "the surface after the step", "is": "a minimum", "lengths_Å": {"Ru81–H98": 1.66}, "bonded_neighbours_Å": {"Ru81": "H98 1.66, C94 1.92, C92 1.94, C96 1.94, Si51 2.38", "H98": "Ru81 1.66"}, "loewdin_charges_e": {"Ru81": 0.42, "H98": -0.21, "mean of all atoms": 0.04}, "gap_eV": {"r²SCAN+rVV10": 0.88, "HSE06-D3(BJ)": 1.38}, "band_edges_from_the_vacuum_eV": {"r²SCAN+rVV10": {"highest_filled": -4.95, "lowest_empty": -4.07}, "HSE06-D3(BJ)": {"highest_filled": -5.13, "lowest_empty": -3.75}}, "dipole_e_Å": 0.22}, {"state": "the settled product", "bonded_neighbours_Å": {"Ru81": "H98 1.65, C96 1.85, C94 1.94, C92 1.96, Si51 2.39, Si43 2.78", "H98": "Ru81 1.65"}, "loewdin_charges_e": {"Ru81": 0.54, "H98": -0.17, "mean of all atoms": 0.04}, "gap_eV": {"r²SCAN+rVV10": 1.36, "HSE06-D3(BJ)": 1.79}, "dipole_e_Å": -0.14}]}], "rates": {"about": "Rates are by transition-state theory, from each named method's energies on r²SCAN+rVV10's structures, with a value for each temperature. The spread is the range of the methods' logarithms. rev-vdW-DF2 and optB88-vdW are close kin, so their agreement shows little. Gases are ideal, with their translation, rigid rotation, symmetry number and spin. Calculated vibrations are r²SCAN+rVV10's harmonic ones, of the whole molecule and of the surface's light atoms that it engages. A small imaginary one counts as real, and any under 50 cm⁻¹ is raised to that. Every site is taken to cover 0.2 nm², to match the calculated one, to ignore its neighbours and to trap each molecule that strikes it while it's empty. Desorption follows from that by detailed balance. “At once” marks a constant over kT/h, about 10¹³ s⁻¹, where this theory fails and no spread is given. A reaction's rate is how fast an unreacted site is converted for good, if that were its only reaction. A product can fall back until its by-product leaves, or until a further step uses it up, which is assumed to take a second. Only the time that a site spends unreacted is counted, so a rate can exceed that step's. The rate includes the wait for a molecule, so it can't exceed the collisions, and methods that all reach that limit may still differ on the barrier. Tunnelling, other conformers and a weakly bound molecule's free gliding are left out, so the spread isn't the whole error. These are single steps on an ideal face, and not rates of growth.", "celsius": [150, 250, 350, 450], "log10_collisions_with_a_site_per_second": [5.3, 5.2, 5.2, 5.1], "the_whole_molecule": {"vibrations": "calculated", "entropy_of_adsorption_J_per_mol_K_at_250_C_and_1_bar": -54, "desorption": {"log10_prefactor_per_second_at_250_C": 11.8, "log10_rate_constant_per_second": {"r²SCAN+rVV10": [12.4, 12.3, 12.2, 12.1], "rev-vdW-DF2": [12.4, 12.3, 12.2, 12.1], "optB88-vdW": [12.3, 12.2, 12.1, 12.0], "HSE06-D3(BJ)": [12.3, 12.2, 12.1, 12.0], "spread": [0.1, 0.1, 0.1, 0.1]}}, "log10_share_of_sites_taken_if_it_did_not_react": {"r²SCAN+rVV10": [-7.1, -7.1, -7.0, -7.0], "rev-vdW-DF2": [-7.2, -7.1, -7.1, -7.0], "optB88-vdW": [-7.0, -7.0, -6.9, -6.9], "HSE06-D3(BJ)": [-7.0, -7.0, -6.9, -6.9], "spread": [0.2, 0.1, 0.2, 0.1]}}, "reactions": [{"equation": "Ru(CO)₃(tmm·H)* + H₂ → Ru(CO)₂(tmm·H)(H₂)* + CO", "note": "An approximate top stands in for its transition state, so its rate is rough.", "vibrations": "calculated", "over_its_transition_state_from_the_bound_molecule": {"log10_prefactor_per_second_at_250_C": 14.5, "arrhenius_activation_energy_eV_at_250_C": {"r²SCAN+rVV10": 1.49, "rev-vdW-DF2": 1.44, "optB88-vdW": 1.41, "HSE06-D3(BJ)": 1.42}, "log10_rate_constant_per_second": {"r²SCAN+rVV10": [-3.3, 0.1, 2.4, 4.1], "rev-vdW-DF2": [-2.7, 0.6, 2.9, 4.5], "optB88-vdW": [-2.3, 0.9, 3.1, 4.7], "HSE06-D3(BJ)": [-2.4, 0.8, 3.0, 4.6], "spread": [1.0, 0.8, 0.6]}}, "log10_reverse_rate_constant_per_second": {"r²SCAN+rVV10": [9.3, 10.4, 11.1, 11.7], "rev-vdW-DF2": [10.2, 11.1, 11.8, 12.2], "optB88-vdW": [11.6, 12.1, 12.5], "HSE06-D3(BJ)": [8.9, 11.4], "ωB97M-V": [8.1, 9.4, 10.3]}, "desorption_of_its_by_product": {"log10_rate_constant_per_second": {"r²SCAN+rVV10": ["at once", "at once", "at once", "at once"], "rev-vdW-DF2": ["at once", "at once", "at once", "at once"], "optB88-vdW": ["at once", "at once", 13.1, 13.1], "HSE06-D3(BJ)": ["at once", "at once", "at once", "at once"], "ωB97M-V": ["at once", "at once", "at once", "at once"]}}, "log10_chance_that_a_colliding_molecule_reacts_before_it_leaves": {"r²SCAN+rVV10": [-15.7, -12.2, -9.8, -8.0], "rev-vdW-DF2": [-15.1, -11.7, -9.4, -7.7], "optB88-vdW": [-14.5, -11.3, -9.0, -7.5], "HSE06-D3(BJ)": [-14.6, -11.3, -9.1, -7.4], "spread": [1.2, 0.9, 0.8, 0.6]}, "log10_rate_per_site_per_second_if_it_were_the_only_reaction": {"r²SCAN+rVV10": [-10.4, -7.0, -4.6, -2.9], "rev-vdW-DF2": [-9.8, -6.5, -4.2, -2.6], "optB88-vdW": [-9.3, -6.1, -3.9, -2.3], "HSE06-D3(BJ)": [-9.4, -6.1, -3.9, -2.3], "spread": [0.9, 0.6]}}, {"equation": "Ru(CO)₃(tmm·H)* + H₂ → RuH(CO)₃* + tmm·H₂", "vibrations": "calculated", "over_its_transition_state_from_the_bound_molecule": {"log10_prefactor_per_second_at_250_C": 10.2, "log10_rate_constant_per_second": {"optB88-vdW": [-3.9, -1.2, 0.6, 1.9], "HSE06-D3(BJ)": [-3.9, -1.2, 0.6]}}, "log10_rate_per_site_per_second_if_it_were_the_only_reaction": {"rev-vdW-DF2": [-6.4], "HSE06-D3(BJ)": [-10.9, -4.9]}}]}, "run_times": ["r²SCAN+rVV10 relaxation, with the learned potential PET-MAD choosing the steps, 14 runs (87 to 99 atoms): 53 to 259 s each on 16 vCPUs (AMD EPYC, Intel Xeon).", "r²SCAN+rVV10 single point, with a search for lower electronic states, 21 runs (87 to 99 atoms): 94 to 289 s each on 16 vCPUs (AMD EPYC, Intel Xeon).", "r²SCAN+rVV10 relaxation of a molecule in the DFT code, with the learned potential PET-MAD choosing the steps, 3 runs (2 to 12 atoms): 13 to 29 s each on 8 vCPUs (AMD EPYC, Intel Xeon).", "r²SCAN+rVV10 single point of a molecule in the DFT code, with a search for lower electronic states, 3 runs (2 to 12 atoms): 18 to 82 s each on 8 vCPUs (AMD EPYC, Intel Xeon).", "search for the step's paths with the learned potential PET-MAD and D3(BJ), 2 runs (99 atoms): 1,893 to 3,918 s each on 16 vCPUs (Intel Xeon).", "first guesses at the step's saddles with the learned potential PET-MAD and D3(BJ), 2 runs (99 atoms): 220 to 252 s each on 16 vCPUs (Intel Xeon).", "searches for saddles and their ends with a learned potential, and not DFT, 6 runs (99 atoms): 5 to 531 s each on one shared H100.", "turning groups about their bonds, with no energies, 2 runs: 2 s each on 4 vCPUs (Intel Xeon).", "checks of the proposed structures with the learned potential PET-MAD and D3(BJ), 2 runs (99 atoms): 175 to 568 s each on 8 vCPUs (Intel Xeon).", "r²SCAN+rVV10 search for saddles and their ends in the DFT code, with the learned potential PET-MAD choosing the steps, 2 runs (99 atoms): 686 to 5,206 s each on 32 vCPUs (AMD EPYC).", "r²SCAN+rVV10 search for saddles and their ends in the DFT code, with the learned potential PET-MAD choosing the steps, 2 runs (99 atoms): 602 to 1,777 s each on 16 vCPUs (AMD EPYC, Intel Xeon).", "anneals by molecular dynamics, and relaxations with a learned potential, and not DFT, 2 runs (87 to 97 atoms): 61 to 63 s each on one shared H100.", "rev-vdW-DF2 single point of a molecule in the DFT code, with a search for lower electronic states, 3 runs (2 to 12 atoms): 10 to 37 s each on 8 vCPUs (AMD EPYC, Intel Xeon).", "optB88-vdW single point of a molecule in the DFT code, with a search for lower electronic states, 3 runs (2 to 12 atoms): 10 to 38 s each on 8 vCPUs (AMD EPYC, Intel Xeon).", "HSE06-D3(BJ) single point of a molecule in the DFT code, with a search for lower electronic states, 3 runs (2 to 12 atoms): 9 to 47 s each on 8 vCPUs (AMD EPYC, Intel Xeon).", "rev-vdW-DF2 single point, with a search for lower electronic states, 7 runs (87 to 99 atoms): 44 to 210 s each on 16 vCPUs (AMD EPYC, Intel Xeon).", "optB88-vdW single point, with a search for lower electronic states, 7 runs (87 to 99 atoms): 45 to 179 s each on 16 vCPUs (AMD EPYC, Intel Xeon).", "HSE06-D3(BJ) single point, with a search for lower electronic states, 7 runs (87 to 99 atoms): 321 to 489 s each on 16 vCPUs (AMD EPYC, Intel Xeon).", "rev-vdW-DF2 single points on 5 structures in the DFT code, with a search for lower electronic states (99 atoms): 240 s on 16 vCPUs (AMD EPYC).", "optB88-vdW single points on 5 structures in the DFT code, with a search for lower electronic states (99 atoms): 246 s on 16 vCPUs (AMD EPYC).", "HSE06-D3(BJ) single points on 5 structures in the DFT code, with a search for lower electronic states (99 atoms): 1,753 s on 16 vCPUs (AMD EPYC).", "search for the lowest product with the learned potential PET-MAD and D3(BJ) (99 atoms): 194 s on 16 vCPUs (AMD EPYC).", "r²SCAN+rVV10 search near a path's top in the DFT code, with the learned potential PET-MAD choosing the steps (99 atoms): 201 s on 16 vCPUs (AMD EPYC).", "ωB97M-V single point, with a search for lower electronic states, 5 runs (97 to 99 atoms): 1,745 to 3,133 s each on 16 vCPUs (AMD EPYC, Intel Xeon).", "ωB97M-V single point of a molecule in the DFT code, with a search for lower electronic states, 2 runs (2 atoms): 25 to 41 s each on 8 vCPUs (AMD EPYC, Intel Xeon).", "r²SCAN+rVV10 force constants by finite differences in the DFT code, 9 runs (87 to 99 atoms): 103 to 1,445 s each on 16 vCPUs (AMD EPYC, Intel Xeon).", "r²SCAN+rVV10 force constants by finite differences in the DFT code, 3 runs (2 to 12 atoms): 25 to 253 s each on 8 vCPUs (AMD EPYC).", "a run of the DFT code that needed more memory, 2 runs (87 to 99 atoms): 1,388 to 1,555 s each on 16 vCPUs (AMD EPYC, Intel Xeon).", "ωB97M-V single point, with a search for lower electronic states, 2 runs (87 to 99 atoms): 1,020 to 1,260 s each on 32 vCPUs (AMD EPYC)."]}